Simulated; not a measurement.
{"formula": "ZnSe", "space_group": "P6_3mc", "property": "phonon-limited carrier mobility", "of": {"carriers": "holes"}, "method": {"name": "Iterated Boltzmann equation with all phonons and electron–phonon matrix elements in PBEsol at the structure given, dipoles and quadrupoles included, on bands that our own script fitted to HSE06's, with spin–orbit coupling in the bands but not in the permittivities", "program": "ABINIT 10.8.3, and our DFT code for HSE06's bands", "known_error": "It leaves out defects, dopants and two-phonon scattering, and in our tests on ten mobilities it gave 0.7 to 3.2 times the measured value, and typically 1.7 times."}, "notes": ["The conductivity mass is the harmonic mean over three axes.", "Values without an axis are means over directions.", "The acoustic phonons' share is that of the resistivity's mean over directions, on the coarser mesh of wavevectors.", "The remaining notes are on the crystal's structure and ground state.", "The gap in r²SCAN is typically 20 to 30% too narrow, by our tests."], "values": {"drift_mobility_300K_cm2_per_V_s": 66, "drift_mobility_by_axis_300K_cm2_per_V_s": {"a": 78, "c": 42}, "weighted_mobility_300K_cm2_per_V_s": 37, "diffusion_coefficient_300K_cm2_per_s": 1.7, "momentum_relaxation_time_300K_fs": 30, "acoustic_branches_share_of_resistance_to_nearest_5_percent": 5, "conductivity_mass_300K_in_electron_masses": 0.81, "conductivity_mass_by_axis_300K_in_electron_masses": {"a": 0.69, "c": 1.2}, "density_of_states_mass_of_all_valleys_300K_in_electron_masses": 0.68, "effective_density_of_states_300K_1e19_per_cm3": 1.4, "modelled_seebeck_coefficient_at_1e18_per_cm3_300K_microvolt_per_K": 440, "modelled_highest_power_factor_300K_microwatt_per_cm_K2": 7.8, "electronic_permittivity": 6.2, "static_permittivity": 9.1, "highest_phonon_energy_meV": 31}, "structure": {"cell": {"a": 4, "c": 6.57}, "sites": [["Zn", "2b", "1/3", "2/3", 0], ["Se", "2b", "1/3", "2/3", 0.374]], "relaxed_in": "r²SCAN", "starting_structure": "a measured one from the Crystallography Open Database"}, "ground_state": {"method": "r²SCAN", "program": "our DFT code", "energy_above_hull_meV_per_atom": 0, "magnetic_order": "none"}, "notes_on_the_results": {"notes": ["The holes lie in one valley at Γ.", "The permittivities are PBEsol's, with its gap widened by 1.24 eV, as much as HSE06 widens it between PBEsol's edges. 1/ε∞ − 1/ε₀, together with the polar phonons' energy, sets how strongly those of long wavelength scatter. At shorter wavelengths the scattering keeps more of PBEsol's own screening.", "The Seebeck coefficient and the power factor are from a model with these carriers alone, in which the conductivity is a power of the energy, fitted to the Boltzmann equation's solution. The power factor is the highest within the doping that the model covers, at about 4 × 10¹⁹ per cm³. The power factor is still rising there, but the model covers no higher doping. The model leaves out scattering by dopants, screening by their carriers, and phonon drag. In our tests on 19 samples of seven crystals, within the doping that it covers, it gave 0.3 to 1.4 times the measured Seebeck coefficients, and typically 0.8 times. It gave 1.2 to 6 times four measured power factors. With a third as many wavevectors the power factor is 15% higher.", "With PBEsol's own bands (conductivity mass 0.82 mₑ) and electronic permittivity (7.5), the mobility would be about 1.2 times as high. With a third as many wavevectors for the carriers, the mobility is 3% higher. That is for the mean. The coarser mesh gives 81 in the basal plane and 43 along c."]}, "run_times": {"this_property": ["ABINIT, PBEsol search for band valleys with its ground state (4 atoms, bands with spin–orbit coupling): 6.5 min on 32 vCPUs (AMD EPYC).", "ABINIT, PBEsol DFPT electron–phonon coupling with its ground state and iterative Boltzmann mobilities (4 atoms, 48-point q-mesh, k-meshes up to 60×60×28 near the band edge, bands with spin–orbit coupling): 28 min on 60 vCPUs (AMD EPYC)."]}}